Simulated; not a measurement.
{"formula": "Ti3O5", "space_group": "C2/c", "property": "electronic permittivity and Born charges", "method": {"name": "HSE06 perturbation theory, with the ions held, on the structure from r²SCAN+U (U = 1.4 eV on Ti), in its magnetic order", "program": "dft", "known_error": "In our tests of HSE06 on 15 magnetic insulators, beside four in which it gave no value or didn't finish, the electronic permittivity was typically 6% from the measured one, and no crystal's mean error was much over 10%, except in two compounds of Eu, whose values were 20 and 51% too high."}, "notes": ["The indices and the reflectance, at normal incidence, hold well below the gap and above the vibrations, and the polarisability is by Clausius and Mossotti's relation. A single permittivity is a mean over directions, and the single index and the reflectance follow from the mean electronic permittivity. The principal indices are listed lowest first, and the birefringence is their spread.", "Tensors have x along a and y in the plane of a and b, and a Born tensor is that of the atom at its site's listed position, with a row for each direction of the field. An element's sites are numbered in the structure's order.", "The structure's stability wasn't tested in HSE06.", "The remaining notes are on the crystal's structure and ground state.", "r²SCAN+U can choose the wrong magnetic order, or give one to a crystal that really has none.", "A U can give moments to a compound with one d electron that really has none, as it does the metal SrVO₃, and VO₂, whose ions really pair."], "caution": "Some of these results are doubtful; see the notes after them.", "values": {"electronic_permittivity": 7.24, "refractive_index": 2.69, "principal_refractive_indices": [2.377, 2.709, 2.953], "birefringence": 0.576, "reflectance_below_the_gap": 0.21, "electronic_polarisability_Å3_per_formula_unit": 14.1, "electronic_permittivity_tensor": [[6.2, 0, 0.79], [0, 8.72, 0], [0.79, 0, 6.79]], "born_charges_e": [{"site": "Ti1", "mean": 6.96, "tensor": [[5.6, -0.12, 1.18], [0.09, 8.43, 0.78], [1.02, 0.62, 6.84]]}, {"site": "Ti2", "mean": 3.31, "tensor": [[4.23, -1.03, 0.5], [-0.88, 2.56, -0.77], [0.53, -0.88, 3.15]]}, {"site": "O1", "mean": -2.51, "tensor": [[-2.26, 0, 0.98], [0, -2.31, 0], [0.8, 0, -2.96]]}, {"site": "O2", "mean": -2.49, "tensor": [[-1.76, -0.53, 0.1], [-0.44, -2.84, 0.45], [0.63, 0.85, -2.89]]}, {"site": "O3", "mean": -3.04, "tensor": [[-4.14, 0.48, -1.68], [-0.11, -2.79, -0.61], [-2.06, 0.15, -2.2]]}]}, "measured": ["Measured on Ti3O5 (C2/m): refractive index 2.32 (at 589 nm, greatest principal value).", "Measured on Ti3O5 (C2/m): refractive index 2.19 (at 589 nm, least principal value)."], "structure": {"cell": {"a": 10.406, "b": 5.056, "c": 7.191, "beta": 112.79}, "sites": [["Ti", "4a", 0, 0, 0], ["Ti", "8f", 0.1324, 0.4899, 0.227], ["O", "4e", 0, 0.1877, 0.25], ["O", "8f", 0.0744, 0.3348, 0.942], ["O", "8f", 0.1849, 0.147, 0.6538]], "relaxed_in": "r²SCAN+U (U = 1.4 eV on Ti)", "starting_structure": "a measured one from the Crystallography Open Database"}, "ground_state": {"method": "r²SCAN+U", "program": "dft", "energy_above_hull_meV_per_atom": 5, "magnetic_order": "ferromagnetic", "kind_of_order_is_decided_in_this_method": false}, "notes_on_the_results": {"notes": ["Where the gap without exact exchange is narrow or closed, as it is here, HSE06's electronic permittivity can be far off.", "The remaining notes are on the crystal's structure and ground state.", "The crystal lies 5 meV per atom above another structure of this formula, one from the Materials Project in space group C2/m.", "The magnetic order is undecided, since the lowest states are too close to rank with confidence."]}, "run_times": {"this_property": ["HSE06 single point (16 atoms, 60 k-points, spin-polarised): 3.8 min on 16 vCPUs (AMD EPYC).", "HSE06 DFPT permittivity and Born charges with their ground state (16 atoms, 60 k-points, spin-polarised): 87 min on 16 vCPUs (AMD EPYC).", "Together these used 24 vCPU-hours."]}}